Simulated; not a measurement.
{"material": "amorphous Ge₄₂Sb₁₉Se₃₉", "family": "selector and phase-change alloys", "design": {"base": "Ge", "second": "Se", "second_percent": 39, "third": "Sb", "third_percent": 19, "fourth": null, "fourth_percent": 0}, "nominal_atomic_percent": {"Ge": 42.0, "Sb": 19.0, "Se": 39.0}, "method": "One cell of this glass, which learned potentials quenched from the melt and DFT then relaxed. One cell's values scatter about the glass's. The melts were cooled under a load, which was chosen to bring six trial glasses near their measured densities. So fast a quench leaves more disorder than a real glass has, and the composition may really crystallise or unmix. VASP then calculated the cells in r²SCAN+rVV10 at one k-point, without spin. A cell counts as relaxed if no force is over 0.15 eV/Å. A learned potential proposes how the ions follow a strain or a field, and directions in which it slides are pinned. That can leave one cell's modulus a fifth too high. The moduli are Voigt's averages, an upper bound. Neighbours are counted within 0.4 Å of the sum of their covalent radii but not across four-membered rings, and their means are over the atoms. The mean bond length averages each kind of bond's median. The formation energy is from the elements' crystals and molecules, whose runs had their own cutoff and k-meshes, with no correction. The electrons' responses are plain r²SCAN's. The spectrum is of independent electrons on a finer mesh, with the empty bands raised by HSE06's shift. Tauc's line is fitted where α is 100,000 to 400,000 per cm. The index is at 1550 nm, from that spectrum alone. The index leaves out the defects' absorption, below the Tauc gap or under 0.25 eV in r²SCAN. A nearly gapless cell's index can be a fifth from the others'.", "check_against_measurements": {"summary": "Against measurements on chalcogenide films and glasses, this method's mean error, and its root-mean-square error in a change, were: density 3% low and 4% (32 cases, and 1 with no value); Young's modulus 14% low and 20% (32 cases); index 7% high and 11% (18 cases); dielectric constant κ 4% high and 24% (8 cases, and 2 with no value); Tauc gap 22% low and 29% (27 cases). Over amorphous materials of all sorts, they were 1% high and 2% for 50 bond lengths, and 1% high and 13% for 53 coordination numbers. Between like materials the Tauc gap did no better than predicting no change. There were too few cases to judge dielectric constant κ. No formation energy or thermal conductivity was compared.", "properties": {"density": {"bar": "met", "least_change_taken_as_resolved": "10%"}, "Young's modulus": {"bar": "missed, with an error in a change of 20%, against a bar of 13% and 44% for predicting no change", "least_change_taken_as_resolved": "22%"}, "refractive index": {"bar": "missed, with an error in a change of 11%, against a bar of 3.5% and 22% for predicting no change", "least_change_taken_as_resolved": "13%"}, "mean bond length": {"bar": "missed, with an error in a change of 2.7% among films, against a bar of 2% and 22% for predicting no change", "least_change_taken_as_resolved": "4%"}, "mean coordination number": {"bar": "missed, with an error in a change of 13% (15% among films), against a bar of 10% and 69% for predicting no change", "least_change_taken_as_resolved": "17%"}}, "failed": {"Tauc gap, between like materials": "an error in a change of 29%, against a bar of 9% and 24% for predicting no change"}}, "atoms_in_the_cell": {"Ge": 41, "Sb": 18, "Se": 38}, "density_g_per_cm3": 4.972, "youngs_modulus_gpa": 31.623, "mean_coordination": 3.072, "mean_bond_length_angstrom": 2.538, "formation_energy_ev_per_atom": -0.055, "refractive_index": 4.278, "tauc_gap_ev": 0.516, "bulk_modulus_gpa": 21.852, "shear_modulus_gpa": 12.561, "hse06_gap_between_levels_at_gamma_ev": 0.622, "failures": ["It gave no response to a field. Its gap in r²SCAN is under 0.25 eV, which is too narrow for a finite field."], "structure_from_the_learned_potential": {"cubic_cell_side_angstrom": 13.956, "positions_angstrom": {"Ge": [[10.009, 5.015, 4.642], [2.887, 5.995, 9.37], [3.24, 9.261, 4.452], [9.49, 7.498, 7.515], [7.988, 3.765, 3.867], [0.596, 7.12, 12.308], [9.272, 2.241, 2.345], [4.931, 10.613, 9.69], [1.418, 3.036, 5.812], [8.622, 13.942, 1.431], [1.69, 12.046, 11.839], [1.776, 7.666, 7.73], [6.428, 2.445, 12.374], [1.539, 8.597, 0.361], [2.651, 9.917, 8.75], [8.4, 1.224, 8.612], [0.351, 8.265, 2.54], [6.678, 0.513, 13.931], [8.649, 10.307, 0.427], [13.581, 0.695, 9.931], [9.528, 6.306, 11.06], [9.095, 1.662, 6.325], [12.55, 0.472, 6.318], [8.376, 10.309, 2.918], [5.658, 7.147, 12.018], [6.268, 10.746, 13.46], [0.38, 0.889, 0.003], [4.552, 11.05, 1.23], [0.824, 6.549, 4.433], [7.587, 12.649, 3.281], [1.894, 1.573, 10.272], [11.444, 7.868, 10.484], [4.551, 8.913, 2.415], [13.086, 3.504, 12.257], [10.655, 10.046, 4.464], [6.287, 8.572, 9.068], [5.174, 12.916, 2.704], [6.918, 4.875, 0.948], [2.514, 3.569, 8.74], [8.981, 13.477, 5.147], [4.015, 12.32, 6.142]], "Sb": [[11.861, 2.657, 3.106], [12.422, 11.524, 0.708], [0.934, 10.491, 3.892], [6.918, 8.005, 3.276], [9.889, 0.968, 10.744], [7.071, 12.86, 8.752], [9.925, 12.467, 13.532], [11.444, 12.754, 4.483], [13.088, 9.836, 6.065], [1.956, 11.33, 0.527], [11.326, 3.077, 6.03], [10.199, 8.191, 13.767], [7.049, 3.434, 9.075], [11.774, 9.088, 2.186], [13.118, 12.647, 8.244], [13.275, 7.048, 6.636], [11.94, 2.812, 9.85], [9.154, 11.644, 7.116]], "Se": [[11.512, 5.234, 2.826], [4.65, 9.544, 11.95], [5.177, 2.078, 10.389], [13.655, 6.993, 10.038], [3.052, 7.103, 5.552], [3.533, 7.34, 0.924], [3.341, 13.384, 4.147], [13.099, 5.582, 13.466], [7.094, 2.83, 5.816], [7.878, 8.255, 10.924], [10.154, 7.366, 5.225], [1.489, 2.724, 12.407], [6.487, 12.788, 12.235], [0.323, 3.922, 7.726], [12.154, 2.083, 13.922], [2.027, 11.826, 7.348], [9.664, 5.46, 8.666], [5.04, 10.235, 5.742], [9.0, 3.8, 0.526], [5.909, 4.506, 3.015], [0.978, 10.206, 10.461], [5.511, 13.904, 7.009], [7.348, 8.322, 6.965], [1.172, 4.261, 3.78], [11.842, 9.512, 12.183], [10.873, 9.145, 8.513], [3.255, 13.627, 10.917], [8.397, 3.416, 11.396], [3.636, 3.063, 6.682], [5.243, 4.253, 13.347], [4.786, 0.891, 1.337], [2.711, 6.089, 11.757], [13.526, 13.334, 12.032], [5.31, 6.336, 9.471], [10.659, 12.585, 9.202], [0.737, 0.823, 5.275], [7.331, 7.222, 0.757], [12.848, 13.434, 2.393]]}}, "structure_relaxed_by_dft": {"cubic_cell_side_angstrom": 13.974, "positions_angstrom": {"Ge": [[10.096, 5.041, 4.516], [3.068, 6.051, 9.23], [3.175, 9.272, 4.399], [9.504, 7.52, 7.549], [8.037, 3.827, 3.78], [0.672, 7.06, 12.318], [9.333, 2.293, 2.27], [4.839, 10.851, 9.682], [1.492, 3.052, 5.91], [8.713, 13.972, 1.409], [1.493, 11.786, 11.957], [1.962, 7.75, 7.695], [6.47, 2.412, 12.394], [1.376, 8.37, 0.605], [2.655, 10.08, 8.62], [8.426, 1.319, 8.545], [13.871, 8.138, 2.706], [6.762, 0.516, 13.959], [8.505, 10.337, 0.136], [13.671, 0.433, 10.034], [9.318, 6.509, 11.159], [9.139, 1.712, 6.255], [12.687, 0.668, 6.704], [8.328, 10.28, 2.595], [5.849, 7.309, 11.813], [6.127, 10.802, 13.366], [0.525, 0.857, 13.823], [4.409, 11.037, 1.144], [0.835, 6.541, 4.458], [7.661, 12.609, 3.232], [2.075, 1.09, 9.975], [11.468, 7.785, 10.599], [4.494, 8.907, 2.361], [13.187, 3.371, 12.1], [11.132, 10.295, 5.321], [6.328, 8.887, 8.965], [5.172, 12.856, 2.661], [6.873, 4.868, 0.835], [2.917, 3.489, 8.793], [8.985, 13.465, 5.193], [3.932, 12.482, 6.108]], "Sb": [[11.969, 2.729, 2.932], [12.137, 11.374, 0.992], [0.817, 10.389, 3.945], [6.89, 8.022, 3.167], [9.879, 1.065, 10.729], [6.945, 13.055, 8.734], [9.933, 12.472, 13.475], [11.547, 12.931, 4.815], [13.526, 9.809, 6.463], [1.728, 11.091, 0.625], [11.357, 3.143, 5.932], [10.159, 8.219, 13.862], [6.846, 3.402, 9.096], [10.907, 9.393, 2.691], [13.048, 12.478, 8.35], [13.494, 6.965, 6.8], [12.066, 2.617, 9.661], [9.11, 11.655, 7.233]], "Se": [[11.574, 5.319, 2.664], [4.588, 9.587, 11.852], [5.34, 1.648, 10.437], [13.645, 6.891, 10.069], [3.134, 7.104, 5.504], [3.487, 7.227, 0.976], [3.277, 13.403, 4.034], [13.292, 5.372, 13.415], [7.16, 2.937, 5.768], [7.936, 8.659, 10.834], [10.285, 7.32, 5.304], [1.53, 2.527, 12.129], [6.517, 12.856, 12.197], [0.563, 3.902, 7.922], [12.231, 2.031, 13.842], [2.187, 12.376, 7.711], [9.408, 5.53, 8.787], [4.871, 10.321, 5.782], [9.018, 3.864, 0.441], [5.908, 4.458, 2.917], [0.961, 10.055, 10.386], [5.673, 13.971, 6.691], [7.49, 8.606, 6.887], [1.078, 4.23, 3.869], [11.976, 9.41, 12.327], [10.912, 9.105, 8.647], [3.171, 13.318, 11.333], [8.319, 3.505, 11.309], [3.768, 3.203, 6.476], [5.188, 4.226, 13.25], [4.831, 0.841, 1.305], [2.822, 6.195, 11.627], [13.413, 13.147, 12.153], [5.51, 6.611, 9.327], [10.564, 12.666, 9.267], [0.755, 0.851, 5.387], [7.236, 7.247, 0.668], [12.51, 13.493, 2.503]]}}, "run_times": ["melt and quench on a learned NEP in LAMMPS, and an anneal on PET-MAD-S 1.6, 6 runs (97 to 103 atoms): 960 to 1,642 s each on 4 vCPUs (AMD EPYC).", "r²SCAN+rVV10 relaxation in VASP, 6 runs (97 to 103 atoms): 566 to 858 s each on 16 vCPUs (AMD EPYC, Intel Xeon).", "r²SCAN response to a field in VASP, 3 runs (97 to 103 atoms): 2,032 to 3,046 s each on 16 vCPUs (AMD EPYC).", "r²SCAN+rVV10 force constants in VASP, 3 runs (97 to 103 atoms): 485 to 536 s each on 16 vCPUs (AMD EPYC).", "r²SCAN+rVV10 elastic constants in VASP, 6 runs (97 to 103 atoms): 565 to 1,354 s each on 16 vCPUs (AMD EPYC, Intel Xeon).", "HSE06 levels in VASP, 4 runs (97 to 103 atoms): 100 to 177 s each on 16 vCPUs (AMD EPYC, Intel Xeon).", "r²SCAN optical spectrum in VASP, 4 runs (97 to 103 atoms): 397 to 749 s each on 16 vCPUs (AMD EPYC).", "r²SCAN response to a field in VASP, with no result: 67 s on 16 vCPUs (Intel Xeon)."]}